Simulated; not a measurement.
{"material": "amorphous SiO₂/largely crystalline HfO₂ with an oxide layer of 75% Y and 25% P", "family": "dipole layers between amorphous silica and largely crystalline hafnia", "design": {"dopant": "P", "codopant": "Y", "share": 75}, "added_cations_1e14_per_cm2": {"P": 1.81, "Y": 5.44}, "method": "Learned potentials made this structure. NEP89 quenched the two films, and PET-MAD relaxed them, and then, with every mass set to 25 u, melted the middle of the stack at 5000 K, held it at 3200 K for 4.5 ps, cooled it to 1400 K in 9 ps and then to 100 K, and relaxed it. r²SCAN at 500 eV (PAW, Γ point, dipole correction) then relaxed it for up to 12 steps, towards 0.12 eV/Å. Atoms tagged 0 stayed where the potentials put them, and those tagged 2 moved as one body. The undoped stacks' and crystalline oxides' values were calculated beforehand in the DFT code, with the same PAW files. A threshold shift is the vacuum step of a blank, which is the same stack with a layer of HfO₂, less this stack's. In trials with P alone, no chain of bonds joined the silica to the hafnia in 3 of 16 cells. The shift of such a cell is that of two separate faces with the oxide between them, and not of a bonded gate stack.", "check_against_measurements": "This method missed its check: for six elements, differences between mean shifts were 0.32 V off, where 0.25 was allowed and predicting no change gives 0.44. That supports a large change's direction, and not its size. The other quantities are unchecked. No measured shift was compared for P. Measured with Y alone, in other stacks: −0.14 V for 0.1 nm of its oxide, and −0.22 V for 0.7 nm (Zheng et al., IEEE Transactions on Electron Devices, 2022).", "limits": "There is no silicon channel, gate metal or fixed charge, and the layer was put at the interface by hand. The potentials have no explicit long-range electrostatics. PET-MAD's energies favour large dipoles more than r²SCAN's do, so it probably exaggerates differences between layers. The slab's free faces can set its gap. The melt's height is fixed by an assumed volume for each oxide, which the added thickness mostly repeats.", "note": "This is one small glass. Its step scatters from glass to glass by 0.6 to 1.2 V, depending on the layer, so only the mean of many is a prediction. A state's shares are as the DFT code divides it among the atoms, and another division would give other shares.", "zero_of_the_shifts": "The blank only adds HfO₂ to HfO₂, which should shift nothing, yet its vacuum step lies 0.26 ± 0.05 V from that of the stack with no layer, for an unknown cause. So the zero of these shifts is unsure by about that much, and those from the blank were mostly more negative than the measured ones.", "threshold_shift_of_all_cells_V": {"mean": -0.339, "standard_error": 0.076, "cells": 128, "mean_from_the_stack_with_no_layer": -0.074}, "r2SCAN": {"vacuum_step_hafnia_less_silica_eV": -1.763, "slab_gap_eV": 4.11, "highest_filled_state_shares": {"Si": 0.01, "O": 0.95, "Hf": 0.01, "Y": 0.02, "P": 0.0}, "lowest_empty_state_shares": {"Si": 0.0, "O": 0.38, "Hf": 0.62, "Y": 0.0, "P": 0.0}, "threshold_shift_V": -0.078, "largest_force_left_eV_per_angstrom": 0.063, "dopants": {"P": {"effective_coordination_number": 3.92, "oxygen_bond_angstrom": 1.536, "share_of_its_oxygens_on_Si": 0.12, "share_of_its_oxygens_on_Hf": 0.62}, "Y": {"effective_coordination_number": 5.03, "oxygen_bond_angstrom": 2.234, "share_of_its_oxygens_on_Si": 0.45, "share_of_its_oxygens_on_Hf": 0.59}}, "Si_O_Si_bridges": 41, "oxygens_on_one_Si": 14, "O_O_bonds": 0}, "structure_from_the_learned_potentials": {"cell_angstrom": [10.5, 10.5, 30.0], "elements": "Si O O O O Si Si O O O Si O Si O O Si Si O Si Si O O O O O O O Si O O Si O O O O O O O Si O Si Si O O Si O Si O O O O Si O O O O Si O O O Si O O Si O O Si O O Si Si Si O O O O Hf O O Hf Hf O O O O O Hf O O O O O Hf O O O Hf O O O O O O Hf O O Hf Hf Hf O O O O O Hf O O Hf Hf Hf O O Hf O O Hf O O O O Hf Hf O O Hf O Hf O Hf Hf O Hf Hf O O Y Y O O Y Y O P O O P O O Y O O O O O Y O", "tags": "1111101001001000110101010100110100111100100110101001001000011110010110111121112112111211121211222122111121221212211111122222212121221122221222221111111111111111111111", "positions_angstrom": [[6.646, 5.389, 14.608], [5.716, 10.387, 12.459], [1.781, 8.449, 11.592], [8.784, 9.132, 12.624], [9.652, 3.39, 14.836], [1.683, 9.349, 6.129], [9.073, 7.087, 9.685], [3.358, 4.165, 8.725], [4.925, 0.256, 5.886], [8.366, 8.521, 10.086], [9.61, 0.079, 6.313], [5.833, 0.377, 8.353], [2.906, 2.031, 11.594], [0.012, 7.313, 9.005], [5.95, 8.423, 5.557], [5.747, 9.278, 8.623], [8.457, 2.379, 10.248], [1.497, 2.821, 11.725], [7.364, 8.308, 6.401], [3.009, 1.338, 15.767], [2.105, 6.207, 7.972], [10.444, 4.714, 12.678], [8.967, 1.576, 6.135], [8.801, 0.923, 10.999], [4.511, 8.769, 7.678], [5.378, 8.994, 10.124], [7.072, 8.589, 7.984], [4.584, 9.181, 6.084], [9.734, 3.383, 10.476], [2.741, 0.454, 11.948], [1.116, 0.447, 8.434], [3.958, 2.799, 12.538], [8.209, 4.13, 6.825], [3.106, 8.949, 5.406], [0.288, 5.815, 15.089], [2.746, 6.168, 12.804], [7.136, 2.868, 11.003], [1.476, 1.322, 16.176], [8.014, 2.541, 7.057], [8.266, 6.064, 8.726], [8.196, 8.017, 11.646], [0.682, 6.831, 7.601], [0.907, 7.991, 6.522], [0.283, 0.093, 12.468], [5.529, 8.995, 11.703], [1.533, 2.036, 8.419], [9.174, 0.184, 12.382], [8.243, 2.182, 8.629], [1.38, 4.974, 10.263], [2.145, 10.183, 7.441], [6.48, 2.259, 6.65], [1.479, 10.048, 11.496], [10.131, 0.107, 7.871], [10.202, 5.732, 6.945], [6.07, 4.68, 16.028], [7.892, 6.78, 6.232], [8.597, 5.654, 7.176], [3.987, 2.076, 7.459], [8.492, 9.428, 5.994], [8.225, 5.48, 14.252], [0.486, 4.04, 11.29], [3.386, 6.613, 10.266], [5.974, 6.865, 15.02], [5.31, 1.259, 7.09], [0.48, 10.253, 5.435], [3.524, 2.001, 10.09], [3.064, 2.584, 8.657], [1.158, 10.385, 9.943], [4.202, 8.256, 12.34], [2.675, 5.5, 9.292], [2.961, 7.305, 11.722], [9.796, 4.848, 14.207], [3.768, 7.79, 20.129], [0.694, 4.185, 17.294], [2.083, 9.24, 22.78], [5.69, 0.143, 18.902], [5.262, 2.822, 16.7], [9.007, 6.626, 11.288], [9.082, 9.24, 22.779], [0.281, 9.148, 18.83], [2.091, 6.774, 20.489], [3.834, 8.913, 24.593], [7.292, 7.868, 20.597], [1.755, 5.767, 18.837], [1.961, 10.399, 18.928], [2.079, 1.267, 22.579], [9.169, 1.412, 20.365], [0.482, 7.932, 20.451], [5.708, 7.91, 18.414], [5.582, 3.988, 22.779], [9.27, 2.846, 18.725], [9.083, 3.991, 22.782], [5.689, 6.769, 20.21], [9.11, 7.962, 18.761], [3.832, 1.22, 24.533], [0.331, 6.473, 24.544], [3.834, 10.352, 23.062], [9.137, 5.305, 19.069], [7.333, 6.471, 24.538], [2.084, 3.991, 22.777], [4.067, 4.114, 18.051], [7.45, 0.075, 20.902], [3.562, 2.867, 15.331], [5.789, 1.273, 20.495], [0.335, 3.662, 24.592], [7.301, 5.351, 20.924], [5.582, 7.767, 24.169], [0.332, 10.354, 23.063], [7.498, 4.052, 19.231], [7.331, 3.662, 24.594], [0.365, 5.392, 20.988], [0.332, 8.915, 24.592], [9.08, 1.268, 22.582], [7.464, 2.582, 20.617], [5.085, 6.526, 16.874], [3.847, 0.444, 20.906], [0.306, 0.047, 20.955], [9.064, 6.779, 20.43], [0.367, 4.155, 19.299], [9.082, 7.768, 24.17], [9.084, 6.519, 22.585], [3.834, 6.471, 24.541], [5.582, 2.516, 24.168], [5.58, 1.266, 22.582], [0.332, 1.221, 24.535], [1.956, 1.179, 20.486], [7.331, 8.913, 24.593], [6.083, 5.528, 18.653], [5.58, 6.514, 22.585], [9.328, 0.12, 18.776], [9.083, 2.516, 24.168], [2.082, 7.768, 24.173], [2.478, 3.147, 19.687], [0.359, 2.542, 20.611], [0.333, 5.106, 23.07], [5.584, 9.238, 22.777], [3.833, 5.105, 23.068], [7.333, 1.22, 24.54], [1.392, 6.068, 16.755], [7.333, 5.103, 23.067], [2.081, 6.519, 22.588], [2.083, 2.516, 24.165], [7.334, 10.354, 23.066], [3.832, 3.662, 24.593], [6.655, 7.861, 12.082], [7.435, 9.333, 18.936], [3.598, 4.614, 13.966], [4.062, 1.171, 17.077], [4.929, 3.073, 20.144], [3.953, 9.53, 18.307], [6.071, 2.242, 12.68], [6.818, 9.89, 15.087], [3.817, 3.904, 19.541], [8.238, 0.964, 13.561], [8.573, 0.836, 16.085], [7.54, 0.714, 15.017], [6.635, 2.713, 18.006], [3.284, 5.831, 16.066], [10.16, 2.329, 16.565], [3.798, 5.169, 20.514], [3.497, 0.22, 14.728], [1.13, 7.978, 17.45], [4.223, 8.338, 16.461], [5.791, 4.549, 13.507], [4.82, 9.122, 14.541], [6.478, 1.883, 15.03]]}, "structure_after_r2SCAN": {"cell_angstrom": [10.5, 10.5, 30.0], "elements": "Si O O O O Si Si O O O Si O Si O O Si Si O Si Si O O O O O O O Si O O Si O O O O O O O Si O Si Si O O Si O Si O O O O Si O O O O Si O O O Si O O Si O O Si O O Si Si Si O O O O Hf O O Hf Hf O O O O O Hf O O O O O Hf O O O Hf O O O O O O Hf O O Hf Hf Hf O O O O O Hf O O Hf Hf Hf O O Hf O O Hf O O O O Hf Hf O O Hf O Hf O Hf Hf O Hf Hf O O Y Y O O Y Y O P O O P O O Y O O O O O Y O", "tags": "1111101001001000110101010100110100111100100110101001001000011110010110111121112112111211121211222122111121221212211111122222212121221122221222221111111111111111111111", "positions_angstrom": [[7.133, 5.195, 14.527], [5.949, 10.318, 12.41], [1.952, 8.358, 11.579], [9.03, 9.031, 12.565], [10.165, 3.228, 14.798], [1.683, 9.349, 6.129], [9.089, 7.045, 9.69], [3.358, 4.165, 8.725], [4.925, 0.256, 5.886], [8.364, 8.459, 10.111], [9.61, 0.079, 6.313], [5.833, 0.377, 8.353], [3.086, 1.938, 11.531], [0.012, 7.313, 9.005], [5.95, 8.423, 5.557], [5.747, 9.278, 8.623], [8.578, 2.265, 10.232], [1.67, 2.714, 11.617], [7.364, 8.308, 6.401], [3.733, 1.156, 15.774], [2.105, 6.207, 7.972], [10.718, 4.628, 12.61], [8.967, 1.576, 6.135], [9.031, 0.783, 10.868], [4.511, 8.769, 7.678], [5.437, 8.914, 10.121], [7.072, 8.589, 7.984], [4.584, 9.181, 6.084], [9.85, 3.271, 10.462], [2.957, 0.356, 11.891], [1.116, 0.447, 8.434], [4.16, 2.689, 12.462], [8.209, 4.13, 6.825], [3.106, 8.949, 5.406], [0.802, 5.632, 15.009], [3.019, 6.042, 12.8], [7.293, 2.67, 11.082], [2.185, 1.145, 16.133], [8.014, 2.541, 7.057], [8.266, 6.064, 8.726], [8.302, 7.941, 11.669], [0.682, 6.831, 7.601], [0.907, 7.991, 6.522], [0.52, 0.012, 12.431], [5.644, 8.943, 11.687], [1.533, 2.036, 8.419], [9.428, 0.07, 12.255], [8.243, 2.182, 8.629], [1.403, 4.948, 10.221], [2.145, 10.183, 7.441], [6.48, 2.259, 6.65], [1.687, 9.957, 11.442], [10.131, 0.107, 7.871], [10.202, 5.732, 6.945], [6.735, 4.487, 15.974], [7.892, 6.78, 6.232], [8.597, 5.654, 7.176], [3.987, 2.076, 7.459], [8.492, 9.428, 5.994], [8.698, 5.319, 14.197], [0.631, 3.919, 11.225], [3.465, 6.558, 10.255], [6.512, 6.665, 14.983], [5.31, 1.259, 7.09], [0.48, 10.253, 5.435], [3.633, 1.935, 10.014], [3.064, 2.584, 8.657], [1.274, 10.323, 9.916], [4.354, 8.19, 12.36], [2.675, 5.5, 9.292], [3.131, 7.219, 11.744], [10.247, 4.693, 14.175], [4.712, 7.535, 19.967], [1.514, 3.912, 17.081], [3.07, 8.972, 22.547], [6.69, -0.043, 18.635], [6.0, 2.636, 16.64], [9.069, 6.542, 11.279], [10.068, 8.972, 22.545], [1.192, 8.938, 18.6], [3.01, 6.532, 20.276], [4.82, 8.645, 24.36], [8.27, 7.65, 20.4], [2.636, 5.56, 18.602], [2.883, 10.126, 18.746], [3.065, 0.999, 22.345], [10.098, 1.156, 20.148], [1.429, 7.704, 20.225], [6.636, 7.679, 18.25], [6.569, 3.72, 22.546], [10.14, 2.613, 18.555], [10.07, 3.723, 22.549], [6.667, 6.565, 20.069], [10.042, 7.726, 18.56], [4.818, 0.952, 24.3], [1.318, 6.205, 24.31], [4.82, 10.084, 22.829], [10.077, 5.079, 18.847], [8.319, 6.203, 24.305], [3.07, 3.723, 22.544], [4.913, 4.09, 17.931], [8.404, -0.167, 20.658], [4.311, 2.643, 15.238], [6.756, 1.058, 20.248], [1.322, 3.394, 24.359], [8.287, 5.121, 20.726], [6.569, 7.499, 23.936], [1.318, 10.086, 22.83], [8.418, 3.832, 19.051], [8.318, 3.394, 24.361], [1.336, 5.135, 20.763], [1.318, 8.647, 24.359], [10.067, 1.0, 22.349], [8.399, 2.358, 20.438], [5.746, 6.234, 16.869], [4.826, 0.169, 20.631], [1.254, -0.196, 20.73], [10.032, 6.549, 20.208], [1.293, 3.898, 19.069], [10.068, 7.5, 23.936], [10.07, 6.251, 22.351], [4.82, 6.203, 24.308], [6.568, 2.248, 23.935], [6.566, 0.998, 22.349], [1.318, 0.953, 24.302], [2.901, 0.936, 20.259], [8.317, 8.645, 24.36], [6.988, 5.302, 18.548], [6.567, 6.246, 22.352], [10.258, -0.088, 18.517], [10.069, 2.248, 23.935], [3.068, 7.5, 23.939], [3.395, 2.929, 19.49], [1.298, 2.273, 20.362], [1.319, 4.838, 22.836], [6.57, 8.97, 22.543], [4.82, 4.837, 22.834], [8.32, 0.952, 24.306], [2.06, 5.866, 16.567], [8.32, 4.835, 22.834], [3.068, 6.251, 22.354], [3.069, 2.248, 23.931], [8.32, 10.086, 22.832], [4.819, 3.394, 24.359], [6.774, 7.833, 12.175], [8.369, 9.079, 18.67], [3.984, 4.46, 13.885], [4.756, 1.062, 17.113], [5.823, 2.851, 19.932], [4.899, 9.325, 18.286], [6.258, 2.039, 12.758], [7.325, 9.707, 15.006], [4.71, 3.721, 19.401], [8.579, 0.864, 13.447], [9.18, 0.589, 15.908], [8.056, 0.523, 14.93], [7.473, 2.52, 17.858], [3.912, 5.604, 15.867], [10.813, 2.064, 16.419], [4.682, 4.93, 20.412], [4.206, -0.026, 14.804], [1.912, 7.779, 17.184], [4.868, 8.034, 16.515], [6.184, 4.387, 13.483], [5.38, 8.773, 14.555], [7.02, 1.698, 15.036]]}, "run_times": ["melt and quench of 2 cells with the learned potential PET-MAD, 64 runs (166 atoms): 2,109 to 5,119 s each on 4 vCPUs (AMD EPYC, Intel Xeon).", "r²SCAN relaxation, 128 runs (166 atoms): 110 to 1,414 s each on 16 vCPUs (AMD EPYC, Intel Xeon).", "HSE06 single point, 4 runs (166 atoms): 738 to 1,141 s each on 16 vCPUs (Intel Xeon)."]}